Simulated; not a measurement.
{"formula": "C16H20Fe4MoN4O20", "space_group": "I-42m", "property": "band gap and magnetic moments under pressure", "method": {"name": "r²SCAN+rVV10, from cells of slightly less and more volume with the shape and atoms relaxed, at 0 K", "program": "dft", "known_error": "In our tests of r²SCAN on nine mostly stiff crystals without moments, the gap's dE/d ln V was on average 1.0 eV from the measured one and its dE/dP 7 meV per GPa, though a soft crystal's error per GPa can be many times that, and those tests say nothing of a magnet's slopes."}, "notes": ["The remaining notes are on the crystal's structure and ground state.", "Without a U, the gap in r²SCAN+rVV10 of a compound with moments on an open d shell can be several times too narrow.", "r²SCAN+rVV10 can choose the wrong magnetic order, or give one to a crystal that really has none."], "caution": "Some of these results are doubtful; see the notes after them.", "structure": {"cell": {"a": 9.733, "c": 13.739}, "sites": [["N", "8i", 0.2513, 0.2513, 0.3395], ["H", "8i", 0.1761, 0.1761, 0.8267], ["H", "16j", 0.0765, 0.3584, 0.8903], ["H", "16j", 0.1211, 0.2783, 0.4631], ["Fe", "8i", 0.1945, 0.1945, 0.1866], ["Mo", "2a", 0, 0, 0], ["C", "16j", 0.0001, 0.2808, 0.6671], ["C", "16j", 0.1314, 0.3117, 0.3876], ["O", "8i", 0.1057, 0.1057, 0.074], ["O", "16j", 0.0075, 0.221, 0.2518], ["O", "16j", 0.1113, 0.3195, 0.6288]], "relaxed_in": "r²SCAN+rVV10", "starting_structure": "a measured one from the Crystallography Open Database"}, "values": {"gap_slope_with_pressure_meV_per_GPa": null, "gap_slope_with_log_volume_eV": null, "least_direct_gap_slope_with_log_volume_eV": null, "log_moment_slope_with_log_volume": null, "hydrostatic_bulk_modulus_GPa": null}, "ground_state": {"method": "r²SCAN+rVV10", "program": "dft", "energy_above_hull_meV_per_atom": 147, "band_gap_eV": 0.15, "magnetic_order": "antiferromagnetic"}, "notes_on_the_results": {"notes": ["Under pressure the cell's shape doesn't follow smoothly, so the numbers that follow may be far off, and don't count as results. With 1% less and more volume (steps of 0.01 in ln V), and the shape and atoms relaxed, in the same magnetic order, the pressure changes by +0.44 and −0.22 GPa, which is a bulk modulus of 33.2 GPa. Each 1% of volume changes a by 0.35% and c by 0.29%. The r²SCAN+rVV10 gap falls under 0.05 eV, which counts as none, when squeezed and once the atoms are relaxed more tightly and when stretched, so no slope is given. From the squeezed cell to the stretched one, the conduction bands begin 0.002, 0.008 and 0.000 eV above the top of the valence bands. The integral of the spin density's size, which is 0.28 μB per atom, changes by +0.50% when squeezed and by +0.55% when stretched. Those make no single slope, as where the spin state changes. The squeezed side alone gives a d ln m/d ln V of −0.50 and the stretched side 0.55, and neither counts as a result.", "Its elastic constants didn't settle whether the structure is mechanically stable, and these results are for it with its symmetry kept.", "The remaining notes are on the crystal's structure and ground state.", "In its magnetic order, a distortion strains the crystal by up to 0.3% and shifts atoms by up to 0.09 Å, which is averaged out in the structure that is given."]}, "run_times": {"this_property": ["r²SCAN+rVV10 relaxation in a fixed cell, 8 runs (65 atoms, 72 k-points, spin-polarised): from 3.8 min (2 steps) to 9.4 min (8 steps) on 16 vCPUs (AMD EPYC), summing to 59 min.", "r²SCAN+rVV10 single point with band energies, 3 runs (65 atoms, 72 k-points, spin-polarised): from 4.8 min (bands at 77 k-points) to 5.5 min (bands at 136 k-points) on 16 vCPUs (AMD EPYC), summing to 15 min.", "Together these used 20 vCPU-hours."]}}